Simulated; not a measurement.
{"formula": "C5H8AgBrN2", "space_group": "C2/m", "property": "refractive index and optical absorption", "method": {"name": "r²SCAN+rVV10 by independent particles, moved to HSE06's gap, without excitons, local fields, phonons or spin–orbit coupling", "program": "dft", "known_error": "In our tests on 54 crystals with direct gaps over 1.2 eV, it missed the refractive index measured below the gap by 3% on average, while Abbe numbers were about a quarter too high, and absorption near the edge was often only half the measured."}, "notes": ["Local fields would lower the index and the absorption most for light polarised perpendicular to its chains.", "The onsets share the error of HSE06's gap. In our tests on 80 compounds of Cu or Ag, HSE06 missed the measured gap by 0.35 eV on average, and was usually too narrow.", "Coordinates of k are in the reciprocal axes of the conventional cell.", "The remaining notes are on the crystal's structure and ground state.", "r²SCAN+rVV10 puts Cu's and Ag's filled d levels too high, so such a compound's gap is typically 0.6 to 1.1 eV too narrow, and can close."], "structure": {"cell": {"a": 15.533, "b": 6.142, "c": 8.185, "beta": 109.84}, "sites": [["Ag", "2a", 0, 0, 0], ["Ag", "2b", 0, 0.5, 0], ["C", "4i", 0.1022, 0, 0.6791], ["C", "4i", 0.1329, 0, -0.0033], ["C", "4i", 0.2117, 0, 0.3149], ["C", "4i", 0.2566, 0, 0.9122], ["C", "4i", 0.2871, 0, 0.0885], ["N", "4i", 0.1625, 0, 0.8593], ["N", "4i", 0.2105, 0, 0.1368], ["H", "4i", 0.1438, 0, 0.5957], ["H", "4i", 0.2825, 0, 0.4024], ["H", "4i", 0.2936, 0, 0.8219], ["H", "4i", 0.3557, 0, 0.1817], ["H", "8j", 0.0591, 0.1452, 0.6529], ["H", "8j", 0.1765, 0.1448, 0.3377], ["Br", "4i", 0.4436, 0, 0.6776]], "relaxed_in": "r²SCAN+rVV10", "starting_structure": "a measured one from the Crystallography Open Database"}, "values": {"refractive_index_at_long_wavelengths": 1.82, "electronic_permittivity": 3.31, "refractive_index_at_589_nm": 1.87, "refractive_index_at_589_nm_by_polarisation": {"along b": 1.81, "along a": 1.88, "perpendicular to the ab plane": 1.92}, "birefringence_at_long_wavelengths": 0.122, "birefringence_at_589_nm": 0.106, "abbe_number": 21, "onset_of_direct_absorption_at_1_per_μm_eV": 3.85, "onset_above_band_gap_eV": 0.23, "onset_of_direct_absorption_at_10_per_μm_eV": 3.92, "direct_absorption_at_589_nm_per_μm": 0, "efficiency_of_an_ideal_solar_cell_0.5_μm_thick_by_direct_absorption_percent": 0.1}, "ground_state": {"method": "r²SCAN+rVV10", "program": "dft", "energy_above_hull_meV_per_atom": 223, "magnetic_order": "none"}, "notes_on_the_results": {"notes": ["Every transition is moved up by 0.83 eV, which makes the least direct gap 3.85 eV, as in HSE06. The band gap in HSE06 is 3.62 eV, and without phonons nothing is absorbed between the two.", "The transition across r²SCAN+rVV10's least direct gap, at the zone-boundary point k = (1, 0, −0.5), is allowed: its Kane energy 2|p|²/m is 1.56 eV, as a mean over polarisations.", "Some polarisation reaches 1 per μm at 3.85 eV, and at 4.78 eV all of them do, a spread of 0.93 eV. The first polarisation lies along b and the last perpendicular to the ab plane, 90° apart.", "Up to 11 eV, the mean ε₂, smoothed by 0.1 eV, has 5 peaks, of which the lowest in energy and the most prominent are 1.9 at 4.2 eV, 2.8 at 4.9 eV, 4.2 at 6.4 eV and 3.7 at 7.7 eV.", "The remaining notes are on the crystal's structure and ground state.", "Its volume ends 6% smaller than in the measured structure from which it began. The calculation leaves out thermal and zero-point expansion."]}, "run_times": {"this_property": ["HSE06 single point with band energies (34 atoms, 36 k-points, bands at 5 k-points): 30 s on 16 vCPUs (AMD EPYC).", "r²SCAN+rVV10 single point with independent-particle optics (34 atoms, 48 k-points, 151 bands, k·p interpolation between the k-points): 25 s on 16 vCPUs (AMD EPYC).", "r²SCAN+rVV10 single point with independent-particle optics (34 atoms, 48 k-points, 1 k-point for the optics, 49 empty bands): 19 s on 16 vCPUs (AMD EPYC).", "Together these used 20 vCPU-minutes."]}}